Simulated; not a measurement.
{"material": "amorphous SiO₂/largely crystalline HfO₂ with an oxide layer of 75% U and 25% Yb", "family": "dipole layers between amorphous silica and largely crystalline hafnia", "design": {"dopant": "U", "codopant": "Yb", "share": 25}, "added_cations_1e14_per_cm2": {"U": 5.44, "Yb": 1.81}, "method": "Learned potentials made this structure. NEP89 quenched the two films, and PET-MAD relaxed them, and then, with every mass set to 25 u, melted the middle of the stack at 5000 K, held it at 3200 K for 4.5 ps, cooled it to 1400 K in 9 ps and then to 100 K, and relaxed it. r²SCAN in VASP at 420 eV (PAW, Γ point, dipole correction) then relaxed it for up to 12 steps, towards 0.12 eV/Å. Atoms tagged 0 stayed where the potentials put them, and those tagged 2 moved as one body. A threshold shift is the vacuum step of a blank, which is the same stack with a layer of HfO₂, less this stack's. The learned potential is poor for open 4f shells, so it melted Lu in place of Yb, and only the DFT relaxation tells the two apart. There Yb is trivalent, with its 4f electrons held in the core, so their levels are left out of the gap. Our DFT code has no PAW file of Eu, Gd or Yb with 4f in the core, so VASP calculated these cells. The undoped ones are our DFT code's.", "check_against_measurements": "This method missed its check: for six elements, differences between mean shifts were 0.32 V off, where 0.25 was allowed and predicting no change gives 0.44. That supports a large change's direction, and not its size. The other quantities are unchecked. No measured shift was compared for U. No measured shift was compared for Yb.", "limits": "There is no silicon channel, gate metal or fixed charge, and the layer was put at the interface by hand. The potentials have no explicit long-range electrostatics. PET-MAD's energies favour large dipoles more than r²SCAN's do, so it probably exaggerates differences between layers. The slab's free faces can set its gap. The melt's height is fixed by an assumed volume for each oxide, which the added thickness mostly repeats.", "note": "This is one small glass. Its step scatters from glass to glass by 0.6 to 1.2 V, depending on the layer, so only the mean of many is a prediction. A state's shares are of its weight inside VASP's PAW spheres, and another division would give other shares.", "zero_of_the_shifts": "The blank only adds HfO₂ to HfO₂, which should shift nothing, yet its vacuum step lies 0.26 ± 0.05 V from that of the stack with no layer, for an unknown cause. So the zero of these shifts is unsure by about that much, and those from the blank were mostly more negative than the measured ones. This layer's mean shift is negative from the blank and positive from the stack with no layer, so the calculation doesn't show which way it moves a threshold.", "threshold_shift_of_all_cells_V": {"mean": -0.079, "standard_error": 0.065, "cells": 127, "mean_from_the_stack_with_no_layer": 0.186}, "r2SCAN": {"vacuum_step_hafnia_less_silica_eV": -1.861, "slab_gap_eV": 1.857, "highest_filled_state_shares": {"O": 0.93, "Si": 0.0, "Hf": 0.04, "U": 0.02, "Yb": 0.01}, "lowest_empty_state_shares": {"O": 0.02, "Si": 0.0, "Hf": 0.0, "U": 0.98, "Yb": 0.0}, "threshold_shift_V": -0.0, "largest_force_left_eV_per_angstrom": 0.104, "dopants": {"U": {"effective_coordination_number": 4.2, "oxygen_bond_angstrom": 2.004, "share_of_its_oxygens_on_Si": 0.29, "share_of_its_oxygens_on_Hf": 0.43}, "Yb": {"effective_coordination_number": 4.77, "oxygen_bond_angstrom": 2.173, "share_of_its_oxygens_on_Si": 0.27, "share_of_its_oxygens_on_Hf": 0.36}}, "Si_O_Si_bridges": 41, "oxygens_on_one_Si": 14, "O_O_bonds": 0}, "structure_from_the_learned_potentials": {"cell_angstrom": [10.5, 10.5, 30.0], "elements": "O O O O Si O Si O O O O O Si O O Si Si Si O Si Si O O O Si O Si O O Si O O O Si O O O O O Si Si O O Si O O O O O Si Si O O O O O O Si Si O Si O O O Si Si O O Si O O Si O Hf Hf O O O O O O O O O O O O Hf O O Hf Hf O O O Hf Hf O O Hf O Hf Hf O Hf Hf Hf Hf O O Hf O Hf O O O O O O O O O O Hf O O O O Hf Hf Hf Hf O O O O Hf O Hf O O Hf O O O O U O O U O O O Yb O O O O Yb O U U O U O O O O O O O U O", "tags": "01001111001000010100011011110001001000001110110010001011111100011010110121211222221112211222122211121112112111222212111121112122211212222221211111111111111111111111111111111", "positions_angstrom": [[7.958, 3.794, 7.6], [6.351, 8.703, 9.932], [5.118, 6.359, 5.3], [9.864, 5.05, 6.049], [2.914, 9.692, 9.53], [0.772, 2.75, 9.665], [2.919, 4.496, 11.138], [2.716, 7.349, 16.98], [9.252, 0.925, 7.751], [0.346, 1.408, 5.618], [4.766, 3.716, 17.449], [6.62, 9.999, 7.614], [1.799, 3.466, 8.562], [5.679, 4.941, 7.388], [5.818, 0.955, 5.44], [8.286, 4.057, 12.775], [1.825, 1.175, 6.296], [1.745, 7.474, 11.079], [1.164, 7.209, 6.506], [4.845, 2.131, 5.991], [5.746, 4.946, 5.756], [6.306, 3.664, 9.674], [5.479, 7.559, 17.224], [1.703, 10.051, 6.301], [1.047, 1.251, 10.234], [1.33, 7.702, 12.626], [6.857, 7.42, 10.798], [3.314, 2.57, 15.547], [5.318, 7.782, 7.629], [0.31, 5.913, 7.08], [3.46, 8.271, 5.954], [0.378, 1.205, 11.706], [8.858, 8.914, 8.78], [5.643, 9.071, 8.562], [2.85, 8.643, 10.772], [2.117, 8.838, 8.38], [7.311, 4.863, 5.291], [4.976, 3.59, 5.239], [1.847, 2.175, 7.584], [2.095, 8.552, 6.781], [9.506, 7.528, 9.376], [6.71, 7.822, 12.316], [8.595, 0.604, 10.446], [9.296, 1.217, 6.121], [0.963, 0.685, 17.072], [2.981, 3.874, 9.58], [4.357, 10.012, 8.88], [9.771, 6.56, 8.106], [8.385, 6.987, 10.395], [6.4, 3.652, 8.072], [5.002, 7.804, 6.029], [8.697, 2.614, 5.545], [0.381, 7.66, 10.218], [8.28, 0.032, 5.572], [9.716, 9.867, 18.809], [10.379, 2.436, 19.033], [4.483, 4.414, 11.529], [9.269, 10.479, 9.07], [9.252, 1.315, 11.801], [4.822, 7.565, 21.02], [6.719, 10.214, 5.976], [3.318, 1.574, 5.718], [5.481, 2.404, 7.501], [0.344, 0.036, 9.408], [4.49, 2.285, 16.581], [8.514, 4.124, 6.103], [2.559, 0.676, 10.126], [6.064, 8.851, 5.352], [5.91, 4.688, 10.875], [5.927, 6.193, 10.304], [1.253, 4.799, 7.813], [1.584, 7.581, 18.155], [6.231, 2.352, 22.937], [8.901, 9.453, 20.602], [7.696, 2.349, 24.33], [6.987, 9.027, 20.259], [5.399, 2.295, 19.478], [0.978, 5.852, 22.94], [0.979, 9.356, 22.937], [0.981, 2.355, 22.947], [8.954, 9.365, 22.739], [3.742, 7.606, 24.696], [4.87, 4.151, 21.055], [2.472, 2.388, 18.922], [9.65, 7.552, 20.894], [6.548, 4.097, 24.759], [3.706, 9.366, 22.74], [1.139, 4.134, 19.0], [3.524, 5.561, 15.107], [3.741, 4.104, 24.707], [5.118, 7.6, 23.23], [7.701, 5.849, 24.329], [9.805, 5.068, 18.588], [1.304, 7.605, 24.749], [8.957, 2.353, 22.748], [5.112, 0.602, 23.229], [3.672, 2.409, 20.598], [7.777, 3.695, 20.107], [6.935, 4.583, 12.103], [10.362, 0.605, 23.232], [7.766, 0.893, 20.358], [3.674, 5.494, 17.065], [6.07, 0.362, 19.465], [6.554, 7.6, 24.755], [3.285, 6.002, 20.725], [8.96, 5.685, 20.354], [7.701, 9.354, 24.326], [5.19, 9.489, 16.762], [4.744, 0.506, 21.106], [7.319, 4.455, 17.418], [2.451, 5.852, 24.326], [6.228, 9.351, 22.94], [2.449, 2.353, 24.334], [8.988, 4.104, 24.703], [4.415, 0.863, 17.428], [1.297, 0.602, 24.758], [2.023, 4.504, 17.249], [10.172, 4.171, 21.1], [4.077, 9.313, 15.075], [4.561, 5.841, 19.018], [8.988, 0.601, 24.704], [2.372, 4.162, 20.646], [9.332, 5.274, 12.915], [6.02, 4.22, 19.261], [6.545, 0.602, 24.755], [9.395, 9.884, 15.868], [3.739, 0.605, 24.703], [1.3, 4.106, 24.761], [10.366, 7.605, 23.227], [9.125, 2.345, 20.636], [3.36, 9.195, 20.675], [10.365, 4.102, 23.235], [1.023, 5.904, 14.436], [8.955, 5.855, 22.743], [8.993, 7.606, 24.696], [3.708, 5.85, 22.743], [2.45, 9.357, 24.324], [3.706, 2.357, 22.748], [5.113, 4.098, 23.234], [8.876, 8.293, 13.652], [6.23, 5.848, 22.944], [5.973, 7.568, 19.22], [8.024, 7.576, 18.31], [10.184, 0.566, 21.125], [2.001, 8.967, 18.953], [6.716, 9.499, 15.357], [8.894, 4.245, 16.411], [4.672, 9.287, 19.031], [8.534, 1.968, 16.26], [7.496, 1.252, 14.782], [1.18, 8.443, 15.083], [2.391, 6.025, 10.855], [0.129, 7.713, 17.515], [5.727, 9.124, 13.535], [2.251, 0.52, 20.565], [2.159, 3.87, 12.404], [7.969, 3.5, 14.284], [2.308, 7.644, 21.24], [2.13, 3.924, 14.519], [4.138, 7.461, 13.322], [1.19, 0.614, 18.836], [8.762, 8.74, 17.073], [8.827, 2.876, 11.813], [10.04, 6.982, 13.94], [6.993, 5.985, 19.988], [6.923, 10.106, 17.774], [10.489, 3.819, 15.586], [8.87, 0.726, 13.257], [6.272, 0.714, 13.396], [5.906, 2.023, 15.783], [1.8, 6.265, 19.148], [2.757, 7.69, 14.509], [8.94, 6.273, 15.722]]}, "structure_after_r2SCAN": {"cell_angstrom": [10.5, 10.5, 30.0], "elements": "O O O O Si O Si O O O O O Si O O Si Si Si O Si Si O O O Si O Si O O Si O O O Si O O O O O Si Si O O Si O O O O O Si Si O O O O O O Si Si O Si O O O Si Si O O Si O O Si O Hf Hf O O O O O O O O O O O O Hf O O Hf Hf O O O Hf Hf O O Hf O Hf Hf O Hf Hf Hf Hf O O Hf O Hf O O O O O O O O O O Hf O O O O Hf Hf Hf Hf O O O O Hf O Hf O O Hf O O O O U O O U O O O Yb O O O O Yb O U U O U O O O O O O O U O", "tags": "01001111001000010100011011110001001000001110110010001011111100011010110121211222221112211222122211121112112111222212111121112122211212222221211111111111111111111111111111111", "positions_angstrom": [[7.958, 3.794, 7.6], [6.33, 8.678, 9.944], [5.118, 6.359, 5.3], [9.864, 5.05, 6.049], [2.914, 9.685, 9.53], [0.777, 2.754, 9.672], [2.91, 4.456, 11.096], [2.649, 7.069, 16.812], [9.252, 0.925, 7.751], [0.346, 1.408, 5.618], [4.67, 3.417, 17.297], [6.62, 9.999, 7.614], [1.799, 3.466, 8.562], [5.679, 4.941, 7.388], [5.818, 0.955, 5.44], [8.217, 3.924, 12.731], [1.825, 1.175, 6.296], [1.749, 7.424, 11.018], [1.164, 7.209, 6.506], [4.845, 2.131, 5.991], [5.746, 4.946, 5.756], [6.298, 3.631, 9.676], [5.428, 7.251, 17.042], [1.703, 10.051, 6.301], [1.054, 1.251, 10.23], [1.294, 7.556, 12.574], [6.849, 7.377, 10.78], [3.218, 2.294, 15.383], [5.318, 7.782, 7.629], [0.31, 5.913, 7.08], [3.46, 8.271, 5.954], [0.367, 1.178, 11.695], [8.858, 8.914, 8.78], [5.643, 9.071, 8.562], [2.842, 8.618, 10.762], [2.117, 8.838, 8.38], [7.311, 4.863, 5.291], [4.976, 3.59, 5.239], [1.847, 2.175, 7.584], [2.095, 8.552, 6.781], [9.501, 7.527, 9.364], [6.699, 7.727, 12.314], [8.591, 0.521, 10.442], [9.296, 1.217, 6.121], [1.005, 0.288, 16.912], [3.013, 3.832, 9.549], [4.357, 10.012, 8.88], [9.771, 6.56, 8.106], [8.389, 6.984, 10.395], [6.4, 3.652, 8.072], [5.002, 7.804, 6.029], [8.697, 2.614, 5.545], [0.386, 7.662, 10.183], [8.28, 0.032, 5.572], [9.594, 9.555, 18.603], [10.283, 2.127, 18.828], [4.459, 4.398, 11.527], [9.278, 10.466, 9.051], [9.242, 1.242, 11.775], [4.728, 7.246, 20.809], [6.719, 10.214, 5.976], [3.318, 1.574, 5.718], [5.481, 2.404, 7.501], [0.355, 0.046, 9.387], [4.403, 2.004, 16.406], [8.514, 4.124, 6.103], [2.561, 0.662, 10.152], [6.064, 8.851, 5.352], [5.885, 4.653, 10.866], [5.932, 6.15, 10.269], [1.253, 4.799, 7.813], [1.487, 7.294, 17.969], [6.122, 2.026, 22.708], [8.782, 9.115, 20.405], [7.586, 2.024, 24.1], [6.88, 8.711, 20.099], [5.303, 1.976, 19.309], [0.868, 5.527, 22.711], [0.869, 9.031, 22.707], [0.871, 2.03, 22.717], [8.844, 9.04, 22.51], [3.632, 7.28, 24.466], [4.764, 3.842, 20.85], [2.347, 2.033, 18.689], [9.56, 7.232, 20.693], [6.439, 3.772, 24.53], [3.596, 9.041, 22.511], [1.08, 3.815, 18.734], [3.508, 5.345, 14.95], [3.631, 3.778, 24.477], [5.008, 7.275, 23.001], [7.591, 5.523, 24.099], [9.729, 4.758, 18.38], [1.194, 7.279, 24.519], [8.847, 2.027, 22.518], [5.002, 0.277, 23.0], [3.549, 2.064, 20.37], [7.702, 3.363, 19.822], [6.892, 4.542, 12.108], [10.253, 0.28, 23.002], [7.691, 0.558, 20.17], [3.671, 5.227, 16.902], [5.989, 0.054, 19.296], [6.444, 7.274, 24.526], [3.196, 5.686, 20.513], [8.862, 5.376, 20.149], [7.591, 9.028, 24.096], [5.081, 9.187, 16.615], [4.691, 0.166, 20.905], [7.134, 4.365, 17.256], [2.341, 5.527, 24.096], [6.118, 9.026, 22.711], [2.339, 2.028, 24.105], [8.878, 3.778, 24.474], [4.404, 0.576, 17.24], [1.187, 0.277, 24.529], [2.017, 4.226, 17.03], [10.056, 3.849, 20.888], [3.926, 9.059, 14.974], [4.499, 5.554, 18.83], [8.878, 0.276, 24.475], [2.291, 3.837, 20.373], [9.314, 5.104, 12.865], [5.922, 3.904, 19.09], [6.436, 0.277, 24.525], [9.157, 9.827, 15.826], [3.629, 0.28, 24.473], [1.19, 3.781, 24.531], [10.256, 7.28, 22.998], [9.016, 2.042, 20.423], [3.281, 8.882, 20.464], [10.255, 3.776, 23.005], [1.014, 5.717, 14.358], [8.846, 5.529, 22.514], [8.883, 7.281, 24.467], [3.598, 5.524, 22.514], [2.34, 9.031, 24.095], [3.596, 2.032, 22.519], [5.003, 3.773, 23.005], [8.886, 8.232, 13.685], [6.12, 5.522, 22.714], [5.918, 7.245, 19.041], [7.977, 7.267, 18.202], [10.131, 0.247, 20.856], [1.901, 8.68, 18.779], [6.552, 9.336, 15.19], [8.745, 4.066, 16.302], [4.603, 8.971, 18.826], [8.369, 1.903, 16.286], [7.462, 1.025, 14.721], [1.019, 8.186, 14.968], [2.379, 5.975, 10.772], [0.032, 7.471, 17.325], [5.544, 9.018, 13.358], [2.251, 0.232, 20.403], [2.117, 3.795, 12.326], [7.898, 3.299, 14.22], [2.231, 7.324, 21.006], [2.022, 3.716, 14.442], [4.022, 7.339, 13.117], [1.008, 0.299, 18.716], [8.638, 8.463, 16.901], [8.745, 2.772, 11.746], [9.986, 6.815, 13.85], [6.901, 5.659, 19.851], [6.868, 9.739, 17.628], [10.381, 3.621, 15.525], [8.902, 0.67, 13.254], [6.303, 0.552, 13.252], [5.815, 1.82, 15.572], [1.708, 5.95, 18.925], [2.669, 7.399, 14.415], [8.815, 6.112, 15.582]]}, "run_times": ["melt and quench of 2 cells with the learned potential PET-MAD, 64 runs (173 atoms): 2,969 to 5,810 s each on 4 vCPUs (AMD EPYC, Intel Xeon).", "r²SCAN relaxation in VASP, 127 runs (173 atoms): 1,730 to 6,597 s each on 16 vCPUs (AMD EPYC, Intel Xeon).", "HSE06 single point in VASP, 4 runs (173 atoms): 1,782 to 3,195 s each on 16 vCPUs (AMD EPYC, Intel Xeon).", "r²SCAN relaxation in VASP, with no result as it passed its time limit: 24,004 s on 16 vCPUs (Intel Xeon)."]}